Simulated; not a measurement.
{"formula": "Co3Ni12Ir", "space_group": "P4/mmm", "property": "relaxed structure and formation energy", "method": {"name": "r²SCAN", "program": "dft", "known_error": "On magnetic metals in our tests, it missed measured formation enthalpies by 0.08 eV per atom and volumes by 2% on average. Its competing phases and elements may have used any of our builds. Put on one zero, their energies agreed within 0.13 meV per atom in nine of ten, but about one magnetic run in fifty ended in another state."}, "notes": ["A learned potential took the relaxation's first steps, and DFT finished it. No distortion of lower symmetry was looked for, except any that an order of spins or orbitals brings, so the crystal may be unstable against one.", "The values with spin–orbit coupling rest on a further run, with no atom moved and the spins started along c. All the others leave it out.", "The hull is built from a list of measured and predicted phases of these elements, in the same method. Most of those were relaxed by a learned potential and then loosely by DFT, which in a few left the potential's cell as it was.", "In our tests the cohesive energies of 22 transition metals missed by 0.4 eV per atom on average, and a compound carries its elements' errors in proportion.", "The states at the Fermi level are averaged over about 0.1 eV.", "A label such as Co1 counts that element's sites, in the structure's order.", "The formation energy is relative to ferromagnetic fcc Co (lower in r²SCAN than its usual form), ferromagnetic fcc Ni and fcc Ir.", "Our list of phases has no other structure of this formula, so none was compared.", "r²SCAN puts the magnetic metals Cr, Fe and Co too low in energy beside many of their compounds, so one that has been made can seem unstable, most of all where that element is among its competing phases. In our tests, the formation energies of CoSb, Co₂P, Zr₂Co, HfCo₂, FeGe, FeSi and Cr₃Si lay about 0.1 to 0.2 eV per atom above measured ones, but those of Pt's alloys with Cr or Fe (CrPt₃, FePt, FePt₃ and Fe₃Pt) lay about as far below.", "The magnetic orders were compared without spin–orbit coupling, which is strong on Ir, and can change which is lowest.", "r²SCAN can give a metal moments that are too large, or that the real one lacks, and can choose the wrong order."], "values": {"formation_energy_eV_per_atom": 0.019, "energy_above_hull_meV_per_atom": 31, "cohesive_energy_eV_per_atom": 4.8, "band_gap_eV": 0.0, "states_at_fermi_level_per_eV_per_atom": 1.08, "unenhanced_sommerfeld_coefficient_mJ_per_K2_per_mol_of_atoms": 2.54, "density_g_per_cm3": 10.22, "volume_Å3_per_atom": 10.89, "magnetic_order": "ferromagnetic", "kind_of_order_is_decided_in_this_method": true, "net_moment_μB_per_formula_unit": 15.58, "formation_energy_with_spin_orbit_eV_per_atom": 0.017, "band_gap_with_spin_orbit_eV": 0.0, "states_at_fermi_level_with_spin_orbit_per_eV_per_atom": 1.09, "dimensions_of_bonding": 3, "is_polar": false, "nearest_neighbours_Å": {"Co–Ni": 2.45, "Ni–Ni": 2.45, "Ni–Ir": 2.52}, "neighbours": {"Co1 and Co2": "12 Ni at 2.45 to 2.52 Å [cuboctahedron]", "Ni1 and Ni3": "8 Ni at 2.45 to 2.46 Å and 4 Co at 2.52 Å [cuboctahedron]", "Ni2": "4 Ir at 2.52 Å and 8 Ni at 2.55 Å [cuboctahedron]", "Ni4": "4 Co at 2.45 Å and 8 Ni (2 at 2.45, 2 at 2.46 and 4 at 2.52 Å) [cuboctahedron]", "Ni5": "8 Ni (2 at 2.45, 4 at 2.52 and 2 at 2.55 Å), 2 Co at 2.46 Å and 2 Ir at 2.55 Å [cuboctahedron]", "Ir": "12 Ni (4 at 2.52 and 8 at 2.55 Å) [cuboctahedron]"}, "shortest_distances_of_other_pairs_Å": {"Co–Co": 3.36, "Co–Ir": 3.51, "Ir–Ir": 3.56}, "lowest_mixture_of_other_formulas": [{"formula": "CoNi8", "space_group": "I4/mmm", "share_of_atoms": 0.643, "formation_energy_eV_per_atom": -0.007, "structure_is_from": "Alexandria"}, {"formula": "CoNi", "space_group": "Pmma", "share_of_atoms": 0.232, "formation_energy_eV_per_atom": -0.024, "structure_is_from": "our own calculations"}, {"formula": "NiIr", "space_group": "I4_1/amd", "share_of_atoms": 0.125, "formation_energy_eV_per_atom": -0.021, "structure_is_from": "Alexandria"}], "energy_above_that_mixture_meV_per_atom": 31}, "structure": {"cell": {"a": 3.559, "c": 13.758}, "sites": [["Co", "1a", 0, 0, 0], ["Co", "2g", 0, 0, 0.2446], ["Ni", "1c", 0.5, 0.5, 0], ["Ni", "1d", 0.5, 0.5, 0.5], ["Ni", "2h", 0.5, 0.5, 0.2456], ["Ni", "4i", 0, 0.5, 0.1226], ["Ni", "4i", 0, 0.5, 0.3677], ["Ir", "1b", 0, 0, 0.5]], "relaxed_in": "r²SCAN", "before_relaxation": {"source": "a calculated one from the Alexandria database", "space_group": "P4/mmm", "cell": {"a": 3.552, "c": 14.194}, "sites": [["Co", "1a", 0, 0, 0], ["Co", "2g", 0, 0, 0.2453], ["Ni", "1c", 0.5, 0.5, 0], ["Ni", "1d", 0.5, 0.5, 0.5], ["Ni", "2h", 0.5, 0.5, 0.2458], ["Ni", "4i", 0, 0.5, 0.1228], ["Ni", "4i", 0, 0.5, 0.3685], ["Ir", "1b", 0, 0, 0.5]]}}, "run_times": {"relaxation_and_ground_state": ["The learned potential PET-OMat, first guess at the structure, which DFT may not use (16 atoms): 14 s on 4 vCPUs (Intel Xeon).", "r²SCAN single point, 31 runs (16 atoms): from 10 s (196 k-points, light settings) to 72 s (196 k-points, spin-polarised, light settings) on 4 vCPUs, summing to 19 min.", "r²SCAN single point, 6 runs (spin-polarised): from 44 s (32 atoms, 98 k-points, light settings) to 2.8 min (32 atoms, 100 k-points, light settings) on 16 vCPUs, summing to 8.8 min.", "r²SCAN relaxation, 5 runs (spin-polarised): from 19 s (16 atoms, 256 k-points, 6 steps) to 2.3 min (16 atoms, 1,352 k-points, 4 steps) on 16 vCPUs, summing to 6.0 min.", "r²SCAN single point, 18 runs (32 atoms, 100 k-points, spin-polarised, light settings): 93 s to 73 min each on 16 vCPUs, summing to 3.7 h.", "r²SCAN single point, 4 runs (32 atoms, 100 k-points, spin-polarised, light settings): 6.6 to 12 min each on 32 vCPUs (AMD EPYC), summing to 37 min.", "r²SCAN single point, with its SCF unconverged, 4 runs (32 atoms, 100 k-points, spin-polarised, light settings): 10 to 12 min each on 16 vCPUs (Intel Xeon), summing to 44 min.", "r²SCAN single point with band energies (16 atoms, 1,352 k-points, bands at 141 k-points, spin-polarised): 2.0 min on 16 vCPUs (Intel Xeon).", "r²SCAN single point with density of states (16 atoms, 128 k-points, 1,024-point k-mesh for the density of states, spin-polarised): 48 s on 16 vCPUs (Intel Xeon).", "r²SCAN+SOC single point with density of states (16 atoms, 128 k-points, 1,024-point k-mesh for the density of states): 1.9 min on 16 vCPUs (Intel Xeon).", "Together these used 97 vCPU-hours."]}}